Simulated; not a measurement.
{"formula": "KCaAsO4", "space_group": "Cmcm", "property": "band gap under pressure", "method": {"name": "r²SCAN, from cells of slightly less and more volume with the shape and atoms relaxed, at 0 K", "program": "dft", "known_error": "In our tests of r²SCAN on nine mostly stiff crystals without moments, the gap's dE/d ln V was on average 1.0 eV from the measured one and its dE/dP 7 meV per GPa, though a soft crystal's error per GPa can be many times that."}, "notes": ["The remaining notes are on the crystal's structure and ground state.", "The gap in r²SCAN is typically 20 to 30% too narrow, by our tests."], "caution": "The crystal's structure or ground state is in some doubt; see the notes after the results.", "structure": {"cell": {"a": 5.773, "b": 9.569, "c": 7.594}, "sites": [["K", "4c", 0, 0.3158, 0.25], ["Ca", "4a", 0, 0, 0], ["As", "4c", 0, 0.6638, 0.25], ["O", "8f", 0, 0.2313, 0.5734], ["O", "8g", 0.24, 0.5583, 0.25]], "relaxed_in": "r²SCAN", "starting_structure": "a calculated one from the Open Quantum Materials Database"}, "values": {"gap_slope_with_pressure_meV_per_GPa": 49.3, "gap_slope_with_log_volume_eV": -3.53, "least_direct_gap_slope_with_log_volume_eV": -3.22, "hydrostatic_bulk_modulus_GPa": 71.5}, "ground_state": {"method": "r²SCAN", "program": "dft", "energy_above_hull_meV_per_atom": 8, "band_gap_eV": 4.6, "magnetic_order": "none"}, "notes_on_the_results": {"notes": ["With 2% less and more volume (steps of 0.02 in ln V), and the shape and atoms relaxed, the pressure changes by +1.51 and −1.35 GPa, which is a bulk modulus of 71.5 GPa. Each 1% of volume changes a by 0.42%, b by 0.24% and c by 0.34%.", "The r²SCAN gap changes by +70 meV when squeezed and by −71 meV when stretched, so dE/d ln V is −3.53 eV and dE/dP is 49.3 meV per GPa.", "The least direct gap changes by +65 meV when squeezed and by −64 meV when stretched, so its dE/d ln V is −3.22 eV and its dE/dP is 45.1 meV per GPa.", "The remaining notes are on the crystal's structure and ground state.", "The crystal lies 8 meV per atom above another structure of this formula, one built by analogy with a form of NaCaAsO₄, in space group Pnma."]}, "run_times": {"this_property": ["r²SCAN relaxation in a fixed cell, 6 runs (14 atoms, 180 k-points): from 5 s (3 steps) to 18 s (5 steps) on 16 vCPUs, summing to 67 s.", "r²SCAN single point with band energies, 3 runs (14 atoms, 48 k-points): from 12 s (bands at 40 k-points) to 20 s (bands at 41 k-points) on 4 vCPUs (Intel Xeon), summing to 45 s.", "Together these used 21 vCPU-minutes."]}}